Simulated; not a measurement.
{"formula": "Gd3Co2Ge3", "space_group": "Cmcm", "property": "magnetic ground state among collinear orders", "method": {"name": "r²SCAN", "program": "dft", "known_error": "On metals of V to Ni other than oxides and halides in our tests, it told rightly whether a magnet has a net moment or is an antiferromagnet in 82 of 96, made strong magnets' net moments 14% too large on average, and gave moments to 13 of 22 that have no magnetic order. Its competing phases and elements may have used any of our builds. Put on one zero, their energies agreed within 0.13 meV per atom in nine of ten, but about one magnetic run in fifty ended in another state."}, "notes": ["The moments are spins alone, and a site's is that within a sphere whose radius is about 0.4 of its atom's shortest bond.", "A label such as Gd1 counts that element's sites, in the structure's order.", "The polarisation is averaged over about 0.1 eV.", "Moments that are too large can reverse the polarisation's sign, as they do in iron.", "r²SCAN puts the magnetic metals Cr, Fe and Co too low in energy beside many of their compounds, so one that has been made can seem unstable, most of all where that element is among its competing phases.", "In our tests r²SCAN made most magnetic metals' net moments too large, a few by over half. A weak moment can be several times too large, and even a large one may not be real."], "caution": "Some of these results are doubtful; see the notes after them.", "structure": {"cell": {"a": 4.226, "b": 10.533, "c": 14.123}, "sites": [["Gd", "4c", 0, 0.1336, 0.25], ["Gd", "8f", 0, 0.4159, 0.1111], ["Co", "8f", 0, 0.2904, 0.586], ["Ge", "4c", 0, 0.8307, 0.25], ["Ge", "8f", 0, 0.12, 0.0405]], "relaxed_in": "r²SCAN", "starting_structure": "a calculated one from the Open Quantum Materials Database"}, "values": {"magnetic_order": "ferrimagnetic", "kind_of_order_is_decided_in_this_method": true, "net_moment_μB_per_formula_unit": 19.2, "magnetisation_T": 1.42, "site_moments_μB": {"Gd1": 7.19, "Gd2": 7.15, "Co": -1.53, "Ge1": -0.09, "Ge2": -0.04}, "spin_polarisation_at_fermi_level_percent": 7, "list_of_orders": [{"order": "the ground state's order (spins opposed in none of the Co–Co pairs at 3.21 Å, none at 5.17 Å, none of the Gd1–Gd2 pairs at 3.62 Å, none of the Gd2–Gd2 pairs at 3.66 Å and all of the Co–Gd2 pairs at 3.01 Å)", "energy_meV_per_magnetic_atom": -40}, {"order": "spins opposed in none of the Co–Co pairs at 3.21 Å, none at 5.17 Å, 1/4 of the Gd1–Gd2 pairs at 3.62 Å, half of the Gd2–Gd2 pairs at 3.66 Å and 3/4 of the Co–Gd2 pairs at 3.01 Å", "energy_meV_per_magnetic_atom": -32}, {"order": "spins opposed in none of the Co–Co pairs at 3.21 Å, all at 5.17 Å, 1/3 of the Gd1–Gd2 pairs at 3.62 Å, all of the Gd2–Gd2 pairs at 3.66 Å and none of the Co–Gd2 pairs at 3.01 Å", "energy_meV_per_magnetic_atom": -25}, {"order": "spins opposed in all of the Co–Co pairs at 3.21 Å, all at 5.17 Å, none of the Gd1–Gd2 pairs at 3.62 Å, all of the Gd2–Gd2 pairs at 3.66 Å and all of the Co–Gd2 pairs at 3.01 Å", "energy_meV_per_magnetic_atom": -22}, {"order": "parallel spins (1.1 μB on Co)", "energy_meV_per_magnetic_atom": 0}]}, "ground_state": {"method": "r²SCAN", "program": "dft", "energy_above_hull_meV_per_atom": 17}, "notes_on_the_results": {"notes": ["By their coarse meshes of k-points, the list's energies can be several meV off.", "Spins are opposed in all of the Co–Gd2 pairs at 3.05 Å and in all at 3.08 Å.", "This is the lowest state found from 68 collinear starts. The list's distances and energies, per Gd or Co atom, are from rougher runs with fewer k-points, on the structure relaxed from parallel spins. With the two compared states relaxed and with the full k-points, this state lies 55 meV per Gd or Co atom below parallel spins. The list leaves out further states, from −25 up."]}}